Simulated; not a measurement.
{"guest": "Ta", "face": "CoSi₂(111)", "about": "Ta in place of Si, from the face inwards. That bears on whether it gathers at the face of a growing film of CoSi2, or is buried in it. The face was cut from the crystal with a = 5.35 Å, with Si outermost. ", "method": "Plane-wave PAW DFT in VASP 6.6.1, with its usual datasets at 450 eV. rev-vdW-DF2 made the structures, from the proposals of the learned potential PET-MAD. RPBE, BEEF-vdW and r²SCAN+rVV10 are single points on those, with all lengths scaled to each one's own lattice. The face is an ideal one, in a small cell with no other defect, and energies are electronic unless they say otherwise. The slab is Co16Si32, 10.7 Å thick with its lowest 12 atoms held, in a cell of 0.50 nm² by 24.3 Å. Its k-mesh is 3×3 for structures and 5×5 for energies, which are extrapolated from a Gaussian smearing of 0.2 eV, and have a dipole correction. The slab's runs have no spin, and each state was tested for a magnet from one start in rev-vdW-DF2. Against rev-vdW-DF2's, lengths are +0.7% in RPBE, +0.2% in BEEF-vdW, -0.7% in r²SCAN+rVV10. The guest is counted from solid Ta, and the atom that it replaces from solid Si, which needn't be in equilibrium with this compound.", "search": "One Si atom was replaced in each of 4 of its planes. At each site, PET-MAD relaxed 32 starts up to 1.5 Å off the site, and DFT the lowest one or two that stayed within 2.4 Å of it and left the other atoms on theirs. Any structure in which whole planes of the film had slid was set aside, even if lower, since these values are for the unfaulted film. The guest may be lower between the atoms, on top of the face, or where a neighbour has filled the site, none of which is sought here, and nor is any barrier.", "known_errors": ["Our check against measurements, mostly quoted ones, had only lone atoms in pure metals, with no halogen and only two on a lattice site. It added the interstitials' zero-point energies. For the deepest H's energy against the enthalpy of solution in the bulk, in 14 cases (H), rev-vdW-DF2 was off by a mean 0.11 eV (24% of their mean size), and by 21% in the changes between them, which met our mark. The first figure is 42% in RPBE, 52% in BEEF-vdW and 23% in r²SCAN+rVV10. For the face's state against the deepest, beside the enthalpy of segregation, in 15 cases (C, S, Si and H), rev-vdW-DF2 was off by a mean 0.29 eV (23% of their mean size), and by 56% in the changes between them, which missed our mark. The first figure is 25% in RPBE, 25% in BEEF-vdW and 30% in r²SCAN+rVV10. Those on a lattice site were off by 0.70 eV (50%) and 0.75 eV (79%), against measurements that we had marked beforehand as weak.", "In random samples, the differences between a case's states and tops moved by a mean 0.01 eV (1% of their mean size) and at most 0.10 eV, in 174 cases, with two more k-points each way in rev-vdW-DF2. Lone atoms' formation energies then moved by a mean 0.01 eV (1% of their mean size) and at most 0.14 eV, in 171 cases. The Bader charges' grid wasn't tested.", "Our DFT code, a second code with its own datasets, differed on the energies between states and tops by a mean 0.02 eV (1% of their mean size) and at most 0.14 eV, in 122 cases, and in r²SCAN+rVV10 by a mean 0.02 eV (1% of their mean size) and at most 0.15 eV, in 122 cases. It didn't repeat the formation energies.", "On lattice sites, a larger slab moved those differences in rev-vdW-DF2 by a mean 0.11 eV (13% of their mean size) and at most 0.53 eV, in 18 cases, and the formation energies by a mean 0.09 eV (5% of their mean size) and at most 0.59 eV, in 20 cases.", "Between the atoms, a larger slab moved those differences in rev-vdW-DF2 by a mean 0.08 eV (4% of their mean size) and at most 0.37 eV, in 9 cases, and the formation energies by a mean 0.05 eV (4% of their mean size) and at most 0.20 eV, in 9 cases.", "With three times the starts, on the same potential, 1 of 119 states and 1 of 15 tops were new or over 0.05 eV lower."], "sites": [{"site_under_the_outermost_atoms_Å": 0.0, "the_guest_lies": "beside or over the vacancy, rather than in it", "formation_energy_eV": {"rev-vdW-DF2": 1.0, "RPBE": 0.7, "BEEF-vdW": 0.7, "r²SCAN+rVV10": 1.0, "range": "0.30 eV, 35% of their mean size", "signs": "agree"}, "energy_over_that_at_6.1_Å_eV": {"rev-vdW-DF2": 0.49, "RPBE": 0.2, "BEEF-vdW": 0.13, "r²SCAN+rVV10": 0.34, "range": "0.36 eV, 124% of their mean size", "signs": "agree"}, "in_rev-vdW-DF2": {"move_off_the_site_Å": 2.01, "height_over_the_clean_face's_outermost_atoms_Å": -2.01, "nearest_neighbours_Å": {"Si": [2.5, 2.5, 2.5, 2.56, 2.56, 2.56, 2.62], "Co": [2.58, 2.58, 2.58, 2.74, 2.74, 2.74]}, "bader_charge_e": 0.96, "largest_move_of_a_film_atom_Å": 0.38, "it_and_its_neighbours_Å": "Ta 0.00 0.00 -2.01; Si 2.05 -1.18 -1.19; Si -2.05 -1.18 -1.19; Si 0.00 2.36 -1.19; Si -2.02 1.16 -3.06; Si 0.00 -2.33 -3.06; Si 2.02 1.16 -3.06; Co 0.00 -2.23 -0.72; Co -1.94 1.12 -0.72; Co 1.94 1.12 -0.72; Si 0.00 0.00 -4.62; Co -1.89 -1.09 -3.66; Co 1.89 -1.09 -3.66; Co 0.00 2.19 -3.66"}}, {"site_under_the_outermost_atoms_Å": 1.5, "the_guest_lies": "in the site", "formation_energy_eV": {"rev-vdW-DF2": 0.51, "RPBE": 0.5, "BEEF-vdW": 0.58, "r²SCAN+rVV10": 0.6, "range": "0.10 eV, 18% of their mean size", "signs": "agree"}, "energy_over_that_at_6.1_Å_eV": {"rev-vdW-DF2": 0.0, "RPBE": 0.01, "BEEF-vdW": 0.01, "r²SCAN+rVV10": -0.06, "range": "0.07 eV, of values near zero", "signs": "too near zero to tell"}, "in_rev-vdW-DF2": {"move_off_the_site_Å": 0.18, "height_over_the_clean_face's_outermost_atoms_Å": -1.28, "nearest_neighbours_Å": {"Co": [2.35, 2.35, 2.35, 2.45], "Si": [2.64, 2.64, 2.64, 2.78, 2.78, 2.78]}, "bader_charge_e": 1.15, "largest_move_of_a_film_atom_Å": 0.18, "it_and_its_neighbours_Å": "Ta 0.00 0.00 -1.28; Co 0.00 2.25 -0.60; Co 1.95 -1.13 -0.60; Co -1.95 -1.13 -0.60; Co 0.00 0.00 -3.73; Si 1.96 1.13 0.06; Si -1.96 1.13 0.06; Si 0.00 -2.27 0.06; Si 0.00 2.20 -2.97; Si -1.91 -1.10 -2.97; Si 1.91 -1.10 -2.97"}}, {"site_under_the_outermost_atoms_Å": 4.5, "the_guest_lies": "in the site", "formation_energy_eV": {"rev-vdW-DF2": 0.53, "RPBE": 0.52, "BEEF-vdW": 0.59, "r²SCAN+rVV10": 0.7, "range": "0.18 eV, 31% of their mean size", "signs": "agree"}, "energy_over_that_at_6.1_Å_eV": {"rev-vdW-DF2": 0.02, "RPBE": 0.03, "BEEF-vdW": 0.02, "r²SCAN+rVV10": 0.03, "range": "0.01 eV, of values near zero", "signs": "too near zero to tell"}, "in_rev-vdW-DF2": {"move_off_the_site_Å": 0.11, "height_over_the_clean_face's_outermost_atoms_Å": -4.43, "nearest_neighbours_Å": {"Co": [2.38, 2.38, 2.38, 2.41], "Si": [2.73, 2.73, 2.73, 2.73, 2.73, 2.73]}, "bader_charge_e": 1.17, "largest_move_of_a_film_atom_Å": 0.28, "it_and_its_neighbours_Å": "Ta 0.00 0.00 -4.43; Co 0.00 2.26 -3.67; Co -1.96 -1.13 -3.67; Co 1.96 -1.13 -3.67; Co 0.00 0.00 -6.84; Si -1.93 1.11 -2.85; Si 1.93 1.11 -2.85; Si 0.00 -2.22 -2.85; Si 1.90 -1.10 -6.05; Si 0.00 2.20 -6.05; Si -1.90 -1.10 -6.05"}}, {"site_under_the_outermost_atoms_Å": 6.1, "the_guest_lies": "in the site", "formation_energy_eV": {"rev-vdW-DF2": 0.51, "RPBE": 0.49, "BEEF-vdW": 0.57, "r²SCAN+rVV10": 0.66, "range": "0.17 eV, 30% of their mean size", "signs": "agree"}, "in_rev-vdW-DF2": {"move_off_the_site_Å": 0.03, "height_over_the_clean_face's_outermost_atoms_Å": -6.06, "nearest_neighbours_Å": {"Co": [2.37, 2.37, 2.37, 2.42], "Si": [2.72, 2.72, 2.72, 2.73, 2.73, 2.73]}, "bader_charge_e": 1.17, "largest_move_of_a_film_atom_Å": 0.18, "it_and_its_neighbours_Å": "Ta 0.00 0.00 -6.06; Co -1.94 1.12 -6.82; Co 1.94 1.12 -6.82; Co 0.00 -2.24 -6.82; Co 0.00 0.00 -3.64; Si 1.90 1.10 -4.44; Si 0.00 -2.19 -4.44; Si -1.90 1.10 -4.44; Si 0.00 2.22 -7.65; Si -1.92 -1.11 -7.65; Si 1.92 -1.11 -7.65"}}], "run_times": ["rev-vdW-DF2 single points on a crystal at several volumes in VASP, 3 runs (1 to 3 atoms): 390 to 398 s each on 16 vCPUs (AMD EPYC).", "RPBE single points on a crystal at several volumes in VASP, 3 runs (1 to 3 atoms): 23 to 37 s each on 16 vCPUs (AMD EPYC).", "BEEF-vdW single points on a crystal at several volumes in VASP, 3 runs (1 to 3 atoms): 386 to 445 s each on 16 vCPUs (AMD EPYC).", "r²SCAN+rVV10 single points on a crystal at several volumes in VASP, 3 runs (1 to 3 atoms): 97 to 367 s each on 16 vCPUs (AMD EPYC).", "a search with the learned potential PET-MAD, 5 runs (48 atoms): 36 to 49 s each on 16 vCPUs (AMD EPYC, Intel Xeon).", "rev-vdW-DF2 relaxation of a slab in VASP, with the learned potential PET-MAD choosing the steps, 7 runs (48 atoms): 270 to 449 s each on 16 vCPUs (AMD EPYC, Intel Xeon).", "rev-vdW-DF2 single point on a slab in VASP, with Bader's charges by critic2, 5 runs (48 atoms): 312 to 617 s each on 16 vCPUs (AMD EPYC).", "RPBE, BEEF-vdW and r²SCAN+rVV10 single points on a slab in VASP, 5 runs (48 atoms): 1,579 to 2,729 s each on 16 vCPUs (AMD EPYC, Intel Xeon).", "rev-vdW-DF2 test for spin in VASP, 5 runs (48 atoms): 543 to 732 s each on 16 vCPUs (AMD EPYC, Intel Xeon)."]}